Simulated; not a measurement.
{"formula": "Bi25GaO39", "space_group": "P1", "property": "point defect", "of": {"defect": "Si on Ga's site"}, "method": {"name": "HSE06 supercell at one k-point, with the atoms held where r²SCAN left them after a search in PBEsol, and corrected for its size", "program": "VASP 6.6.1, with our DFT code for the band gap and the permittivities, and pydefect 0.10.1 for the correction"}, "notes": ["Charges from +1 to −1 were calculated, in a supercell of 130 atoms whose images lie 10.2 Å apart. There, at one mean-value k-point, away from Γ, VASP relaxed eleven defect structures with PBEsol, and then, with r²SCAN, the best at each charge that the defect held. A relaxation stops, often at its first step in the second functional, once it is predicted to gain under 4 meV more in the first or 8 meV in the second, and that gain is counted. One that runs out of steps may have up to 50 meV left. The size correction (after Kumagai and Oba) uses a static permittivity of 38 to 48 by axis.", "But for a few atoms, the crystal's cell is nearly 2 copies of a smaller one. The smaller cell's bands and phonon branches are folded into this one's zone, so a gap may be direct, or a state or mode lie at Γ, only by that folding.", "Only the nearest neighbours are listed, so longer bonds may be left out.", "In such a compound of Bi, HSE06's gap may be too wide as well as too narrow, and the levels' depths err with it.", "The remaining notes are on the crystal's structure and ground state.", "With spin–orbit coupling a gap in r²SCAN is usually too narrow, so it needn't be nearer the real one than the gap without."], "caution": "The crystal's structure or ground state is in some doubt; see the notes after the results.", "values": {"host_band_gap_eV": 3.42, "stable_charges": [1, -1], "transition_levels": [{"charges": "+1/-1", "above_valence_band_eV": 3.16, "below_conduction_band_eV": 0.26}]}, "structure": {"cell": {"a": 8.879, "b": 8.917, "c": 14.404, "alpha": 90.49, "beta": 90.35, "gamma": 109.78}, "sites": [["Bi", "1a", 0, 0, 0], ["Bi", "1a", -0.0093, 0.3274, 0.5182], ["Bi", "1a", 0.0312, 0.6745, 0.6737], ["Bi", "1a", 0.094, 0.6238, 0.9245], ["Bi", "1a", 0.1637, 0.8296, 0.1884], ["Bi", "1a", 0.2048, 0.1954, 0.3286], ["Bi", "1a", 0.2458, 0.0747, 0.5759], ["Bi", "1a", 0.2575, 0.734, 0.435], ["Bi", "1a", 0.2844, 0.4213, 0.7579], ["Bi", "1a", 0.3459, 0.0473, 0.8391], ["Bi", "1a", 0.3502, 0.3806, 0.0089], ["Bi", "1a", 0.4443, 0.594, 0.237], ["Bi", "1a", 0.4908, 0.8289, 0.6709], ["Bi", "1a", 0.4948, 0.4823, 0.5016], ["Bi", "1a", 0.5032, 0.8379, 0.0175], ["Bi", "1a", 0.5411, 0.1866, 0.167], ["Bi", "1a", 0.593, 0.1214, 0.4161], ["Bi", "1a", 0.6543, 0.3284, 0.6891], ["Bi", "1a", 0.7102, 0.6765, 0.8521], ["Bi", "1a", 0.7547, 0.257, 0.9379], ["Bi", "1a", 0.7982, 0.9295, 0.247], ["Bi", "1a", 0.8206, 0.867, 0.5095], ["Bi", "1a", 0.8438, 0.5477, 0.3373], ["Bi", "1a", 0.9154, 0.0828, 0.7451], ["Bi", "1a", 0.9961, 0.3606, 0.1574], ["Ga", "1a", 0.7668, 0.6047, 0.0902], ["O", "1a", 0.0086, 0.1058, 0.2107], ["O", "1a", 0.0166, 0.6088, 0.4567], ["O", "1a", 0.09, 0.3192, 0.0326], ["O", "1a", 0.1558, 1.0021, 0.7067], ["O", "1a", 0.1846, 0.6669, 0.7815], ["O", "1a", 0.1971, 0.1494, 0.9042], ["O", "1a", 0.211, 0.6635, 0.2725], ["O", "1a", 0.2583, 0.7239, 0.5929], ["O", "1a", 0.2652, 0.8326, 0.9738], ["O", "1a", 0.274, 0.3154, 0.5927], ["O", "1a", 0.2945, 0.357, 0.2209], ["O", "1a", 0.3094, 0.035, 0.2794], ["O", "1a", 0.3195, 0.5284, 0.4202], ["O", "1a", 0.3334, 0.5278, 0.9015], ["O", "1a", 0.3853, 0.6059, 0.0924], ["O", "1a", 0.4484, 0.2858, 0.4044], ["O", "1a", 0.4572, 0.2952, 0.7886], ["O", "1a", 0.4773, 0.9274, 0.148], ["O", "1a", 0.4813, 0.0995, 0.604], ["O", "1a", 0.4893, 0.5909, 0.7082], ["O", "1a", 0.52, 0.1123, 0.9623], ["O", "1a", 0.5749, 0.8025, 0.537], ["O", "1a", 0.652, 0.5077, 0.1947], ["O", "1a", 0.6656, 0.5053, 0.9823], ["O", "1a", 0.6897, 0.6434, 0.404], ["O", "1a", 0.688, 0.1842, 0.2799], ["O", "1a", 0.7022, 0.1613, 0.7723], ["O", "1a", 0.7578, 0.3299, 0.4711], ["O", "1a", 0.7689, 0.2241, 0.0926], ["O", "1a", 0.7829, 0.819, 0.0941], ["O", "1a", 0.7695, 0.8501, 0.7222], ["O", "1a", 0.8127, 0.5292, 0.7844], ["O", "1a", 0.8247, 0.0418, 0.919], ["O", "1a", 0.8202, 0.0214, 0.4028], ["O", "1a", 0.8837, 0.0989, 0.5922], ["O", "1a", 0.9582, 0.7959, 0.2854], ["O", "1a", 0.9575, 0.7942, 0.9038], ["O", "1a", 0.9662, 0.4203, 0.6475], ["O", "1a", 0.972, 0.5912, 0.0987]], "relaxed_in": "r²SCAN", "starting_structure": "a calculated one from the Materials Project"}, "ground_state": {"method": "r²SCAN", "program": "our DFT code", "energy_above_hull_meV_per_atom": 3, "magnetic_order": "none"}, "notes_on_the_results": {"notes": ["VASP then ran HSE06 on three of the defect's structures and on the perfect cell, with the atoms held. Those are the states that were stable in r²SCAN or might become so, and the hybrid hasn't tested any other charge. The valence-band top is the perfect cell's highest level, moved by r²SCAN's step from its k-point to the true top, and the gap of 3.4 eV is HSE06's by our DFT code. These values leave out spin–orbit coupling, which narrows the ground state's gap by 0.26 eV.", "As the Fermi level rises through the gap, the defect's charge goes from +1 to −1. (+1/−1) lies 3.16 eV above the valence-band top and 0.26 eV below the conduction-band bottom. It takes more than one electron at once (negative U), and there the charge 0 lies 0.25 eV higher by a hydrogen-like estimate.", "Counting from the valence-band top, the study from r²SCAN's energies, in the same gap, has (+1/−1) at 3.07 eV.", "At a charge of +1, it has 4 O at 1.65 Å, where Ga had 4 O at 1.86 Å. At a charge of −1, it has 4 O at 1.65 Å, where Ga had 4 O at 1.86 Å, and one O atom has moved 1.2 Å off its site.", "At a charge of −1 the extra electrons spread widely from each of the search's usual starting structures that settled in PBEsol, whose conduction band lies too low. So four distorted starting structures were relaxed again at a k-point where that band lies 0.27 eV higher. The lowest structure that kept those electrons localised was relaxed in r²SCAN at the usual k-point, and kept them there too.", "The remaining notes are on the crystal's structure and ground state.", "The ground state's band edges weren't searched for again with spin–orbit coupling, so its gap with that may be too wide.", "Without spin–orbit coupling, a wide gap in r²SCAN of an oxide of Bi is typically within about 10% of the measured edge of absorption."], "on_the_method": {"known_error": "Twenty donors' levels were 0.13 eV from measured ones on average, but the eight deeper than 0.1 eV were 0.3 off and the worst 1.2."}}, "run_times": {"this_property": ["Our DFT code, r²SCAN single point (65 atoms, 12 k-points): 31 s on 16 vCPUs (AMD EPYC).", "Our DFT code, HSE06 single point with band energies (65 atoms, 6 k-points, bands at 1 k-point): 9.2 min on 32 vCPUs (AMD EPYC).", "Our DFT code, r²SCAN single point with band energies (65 atoms, 18 k-points, bands at 4 k-points): 32 s on 16 vCPUs (AMD EPYC).", "Our DFT code, r²SCAN DFPT Γ-point phonons, permittivity and Born charges with their ground state (65 atoms, 18 k-points, further k-points of its own for the field's response): 2.3 h on 16 vCPUs (AMD EPYC).", "pydefect, finite-size charge corrections, 17 runs: 2 to 8 s each on 4 vCPUs (AMD EPYC), summing to 55 s.", "Its runs, timed or not, include those on the perfect crystal, and the semilocal search for the defect's structures."]}}